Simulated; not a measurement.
{"film": "amorphous In–Zn oxide (In:Zn = 1:2)", "defect": "one added H", "method": "Plane-wave PAW DFT in VASP 6.6.1, with the potentials In_d, Ga_d_GW, Zn, O and H, at 450 eV, in a periodic amorphous cell of about 72 metal atoms, made self-consistent at the one k-point (¼, ¼, ¼). Each run begins with a rough one in PBEsol, which in a charged cell gives a BRMIX warning, as it starts from neutral atoms. Every run is a single point at a structure that r²SCAN relaxed in our DFT code, in a cell that a learned potential had quenched. A defect's structure is a minimum from a search about one site. It needn't be the lowest there, nor its charge the stable one. The cell has one defect for about 100 O, and a uniform background cancels any charge. Its O are matched to the perfect film's by the least movement, which also names any vacant site, and a distance from the defect is from the nearest of that site and its H. r²SCAN and LAK are meta-GGAs, and HSE06 is a screened hybrid. A quadrupole coupling, as NMR sees it, is C_Q = eQV_zz/h, where V_zz is the largest principal value in size of the electric field gradient at the nucleus, with the atoms at rest and no spin. η is that tensor's asymmetry, from 0 to 1, and near 1 the sign of C_Q means little. Q is 2.85783 for ²H, −25.58 for ¹⁷O, 772 for ¹¹⁵In, 107 for ⁷¹Ga and 122 for ⁶⁷Zn, in mb (Pyykkö, Mol. Phys. 116, 1328, 2018), the last good to 8%. The cores are frozen, so their polarisation is left out. The atoms described are any H, any hydroxyl's O, the nearest metal to any H on metal and, where electrons are trapped, the nearby metal or pair of metals whose spheres gain most s electrons in r²SCAN. Beside an H, those must also match the metals that hold the electrons in our DFT code. If that leaves no O or no metal, the most changed one is added, which is that within 4 Å whose 1s level the defect moves most, up or down. In, Ga and Zn count as bonded to O within 2.65, 2.35 and 2.5 Å, and to H within 2.45, 2.2 and 2.25, and H to O within 1.3.", "film's_making": "The film is modelled by 7 cubic, periodic and stoichiometric cells of 156 atoms, with no surface and no hydrogen of their own. A learned potential cooled each from a melt, at 10 K/ps from 1,900 to 700 K, at no pressure. 1 more of this film's cells was dropped for beginning to crystallise. r²SCAN relaxed the cells to zero pressure, though a cube keeps a shear stress of about 1 GPa, and aged them: it put a vacancy (neutral, and +2) or a proton at each O, or a hydride beside each metal atom, relaxed, undid that and relaxed again, and kept any form that was over 0.04 eV lower with no O–O or metal–metal bond. A wider search can still find lower ones. A sputtered or ALD film isn't made so, and its structure may differ.", "known_errors": "Against PySCF's r²SCAN with all electrons in 11 small molecules, the gradients at In, Ga and Zn were on average 10 to 12% too small with the usual potentials, and 2 to 4% with semicore ones, which free the next s and p shells. With either they were about 4% too small at O, and 3% too large at H. In four cells of amorphous InGaZnO₄, semicore potentials raised In's by 10%, Ga's by 9% and Zn's by 4%. No value here is corrected for that. In five defects' cells with the usual potentials, a cutoff of 600 eV or four k-points moved an element's in r²SCAN by under 1% on average. No larger cell was tried, and no second code has repeated a film.", "lab_check": "Against seven measured couplings of Zn, Ga and O in crystalline oxides and hydroxides, r²SCAN's median miss was 20%, which misses our bar of 15%, LAK's 20% and HSE06's 18%. r²SCAN's were 20 to 26% too small at three Ga, 43% at the one Zn, and up to 17% too large at three O. With semicore potentials, which we tried afterwards, its median miss was 18%. We found none at In or H, or in a film.", "series": "Quadrupole couplings: added H atoms in amorphous In–Zn oxide (In:Zn = 1:2)", "cell": {"name": "cell 1, site 143", "atoms_with_no_defect": "In24 Zn48 O84", "side_Å": 12.46, "film's_density_g/cm³": 6.17}, "charge": "−1", "hydrogen_is": "a hydroxyl", "atoms_within_4_Å_of_the_defect_or_described_below,_by_their_numbers_in_this_cell,_xyz_in_Å": "H 156: 0.00 0.00 0.00; O 149: 0.53 0.07 -0.82; O 141: -0.35 -0.60 1.62; Zn 70: -0.38 -1.35 -1.95; In 0: 1.42 0.45 1.91; In 15: 1.39 2.04 -1.28; O 132: -2.38 1.31 0.80; O 151: 1.79 2.21 0.78; Zn 25: -2.45 -0.45 1.60; In 21: -0.28 -2.68 1.28; O 121: 0.46 -2.85 -1.02; In 16: -2.46 1.36 -1.24; O 126: -0.68 2.42 -1.76; O 155: -2.28 -0.65 -2.00; O 143: -2.35 -2.16 0.57; O 98: 3.27 -0.23 1.21; O 87: 0.31 1.95 3.15; Zn 53: 2.19 -2.43 -1.91; O 73: -0.08 -0.74 -3.76; Zn 52: 0.59 3.38 1.79; O 108: 1.73 -2.89 1.98; Zn 43: 1.79 -0.34 -3.48; In 13: 3.74 -0.39 -1.15; Zn 46: -0.55 0.23 3.92", "about_this_form": ["In r²SCAN this form's highest filled level lies over the conduction edge or within 0.3 eV of it, so in a larger cell the band may take its electrons.", "Its H is bonded as at charge +1, and metals nearby trap the two further electrons. Except in Ga-rich films with no In, such forms nearly always lie over their site's form at +1 in HSE06, even with the Fermi level at the conduction edge."], "nuclei": [{"nucleus": "²H of atom 156", "is": "a hydroxyl's H", "neighbours_(and_how_many_O_each_metal_has)": "nearest O at 0.985 and 1.76 Å; its O has Zn at 2.03 Å (4 O), In at 2.20 Å (6 O)", "C_Q_MHz": {"r²SCAN": 0.23, "LAK": 0.228, "HSE06": 0.231}, "η": {"r²SCAN": 0.12, "LAK": 0.12, "HSE06": 0.12}}, {"nucleus": "¹⁷O of atom 149", "is": "a hydroxyl's O", "neighbours_(and_how_many_O_each_metal_has)": "Zn at 2.03 Å (4 O), In at 2.20 Å (6 O); H at 0.985 Å", "from_the_defect_Å": 0.99, "in_the_perfect_film": "Zn at 1.98 Å (4 O), Zn at 1.99 Å (4 O), In at 2.08 Å (6 O), In at 2.52 Å (6 O)", "moved_from_there_Å": 1.78, "in_the_perfect_film_in_r²SCAN": {"C_Q_MHz": 2.93, "η": 0.25}, "C_Q_MHz": {"r²SCAN": 5.83, "LAK": -5.88, "HSE06": 6.02}, "η": {"r²SCAN": 0.93, "LAK": 0.96, "HSE06": 0.89}}, {"nucleus": "¹¹⁵In of atom 13", "is": "a metal with a share of the trapped electrons", "neighbours": "O at 2.12, 2.13, 2.25, 2.40 and 2.57 Å; nearest metal Zn at 2.68 Å", "from_the_defect_Å": 3.93, "in_the_perfect_film": "O at 2.06, 2.08, 2.12, 2.23, 2.26 and 2.60 Å; nearest metal Zn at 3.04 Å", "moved_from_there_Å": 0.37, "s_electrons_gained_in_r²SCAN": 0.09, "in_the_perfect_film_in_r²SCAN": {"C_Q_MHz": -302, "η": 0.05}, "C_Q_MHz": {"r²SCAN": -211, "LAK": -227, "HSE06": -232}, "η": {"r²SCAN": 0.98, "LAK": 0.9, "HSE06": 0.94}}, {"nucleus": "⁶⁷Zn of atom 53", "is": "a metal with a share of the trapped electrons", "neighbours": "O at 1.99, 2.06 and 2.18 Å; nearest metal Zn at 2.65 Å", "from_the_defect_Å": 3.79, "in_the_perfect_film": "O at 1.95, 1.99, 2.06 and 2.09 Å; nearest metal Zn at 2.89 Å", "moved_from_there_Å": 0.24, "s_electrons_gained_in_r²SCAN": 0.07, "in_the_perfect_film_in_r²SCAN": {"C_Q_MHz": 11.7, "η": 0.84}, "C_Q_MHz": {"r²SCAN": -16.2, "LAK": -16.2, "HSE06": -16.3}, "η": {"r²SCAN": 0.8, "LAK": 0.84, "HSE06": 0.85}}], "other_atoms_within_4_Å": {"columns": "the atom (and its neighbours), its distance from the defect in Å, C_Q in MHz in the perfect film in r²SCAN, the same here in r²SCAN, LAK and HSE06, and η here in r²SCAN", "rows": ["O 141 (In2Zn2, was In2Zn) 1.76 4.59 3.64 3.42 3.85 0.90", "Zn 70 (4 O) 2.40 -20.7 -18.3 -18.6 -19.1 0.54", "In 0 (5 O) 2.43 -237 232 230 244 0.88", "In 15 (6 O) 2.78 313 -147 -147 -154 0.47", "O 132 (InZn2) 2.83 4.78 5.11 4.77 5.34 0.27", "O 151 (In2Zn2) 2.95 1.26 1.18 1.13 -1.28 0.94", "Zn 25 (5 O) 2.96 10.8 11.7 12.0 11.8 0.41", "In 21 (6 O) 2.98 268 272 271 286 0.57", "O 121 (In2Zn2) 3.07 1.28 2.55 2.31 2.68 0.43", "In 16 (5 O) 3.07 116 -79 -78 -83 0.79", "O 126 (In2Zn2) 3.07 -1.82 -1.88 -1.76 -2.00 0.93", "O 155 (InZn3) 3.10 -4.28 -3.54 -3.41 -3.72 0.19", "O 143 (In2Zn2) 3.24 2.58 2.05 1.95 2.19 0.77", "O 98 (In4) 3.50 -2.03 -2.29 -2.15 -2.43 0.11", "O 87 (InZn3) 3.71 3.08 2.88 2.60 3.04 0.79", "O 73 (Zn4) 3.83 2.57 3.77 3.51 3.92 0.57", "Zn 52 (4 O) 3.87 13.1 14.0 14.3 14.3 0.87", "O 108 (In3Zn) 3.90 -2.61 -2.61 -2.43 -2.79 0.36", "Zn 43 (3 O, was 4 O) 3.93 13.3 11.0 9.9 10.4 0.68", "Zn 46 (5 O, was 4 O) 3.97 20.0 20.7 21.1 21.0 0.92"]}, "run_times": ["r²SCAN ground state, with core levels and field gradients, in VASP, 2 runs (156 to 157 atoms): 426 to 585 s each on 16 vCPUs (AMD EPYC, Intel Xeon).", "LAK ground state, with core levels and field gradients, in VASP (157 atoms): 1,076 s on 16 vCPUs (AMD EPYC).", "HSE06 ground state, with core levels and field gradients, in VASP (157 atoms): 1,885 s on 16 vCPUs (AMD EPYC)."]}